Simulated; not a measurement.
{"fragment": "AlH3(N(CH3)3)", "formula": "AlC3H12N", "covered_by": "Me-amd*, 4 in the cell, or 2.2 a nm²", "abbreviations": {"Me-amd": "N,N'-dimethylacetamidinate, C4H9N2"}, "face": "θ-CuAl₂(001)", "about": "Part of a network of reactions for the thermal atomic layer deposition of CuAl2 on itself. The slab was cut from the crystal at rev-vdW-DF2's lattice (a = 6.044, c = 4.870 Å), and is 7.1 Å thick, with its lowest 55% of atoms held and Al outermost. In rev-vdW-DF2 it had the lowest surface energy of 29 endings of 9 low-index faces that aren't polar, each in its smallest cell, at chemical potentials midway between those of the film's equilibria with its two neighbouring solids. In rev-vdW-DF2's tests of this slab with Cl, CO and an adatom, a finer k-mesh than the energies' moved an energy of adsorption by up to 0.07 eV (5.8%), a wider cell (where the site was the same) by 0.02 eV (1.8%), and more held layers by 0.10 eV (8.0%), where the percentages are of those energies' mean size. The film is taken to be this form of the crystal, though it may grow in another, or be amorphous.", "method": "Plane-wave PAW DFT in our DFT code. rev-vdW-DF2 made the structures and vibrations, from starts that learned potentials proposed, and r²SCAN+rVV10, optB88-vdW and RPBE are single points on those structures. optB88-vdW is close kin to rev-vdW-DF2, so their agreement shows little. RPBE has no dispersion, so it binds large fragments too weakly, to the slab and to each other. A star marks what is adsorbed. Energies are electronic, with no zero-point energy unless they say so. PET-MAD ran with D3 dispersion. The slab is Al80Cu30, with its lowest 60 atoms held, in a cell of 1.83 nm² by 30 Å, with a dipole correction. Its k-mesh is 2×2 shifted for structures and 3×3 for energies, which are extrapolated from a Gaussian smearing of 0.2 eV. Each energy had a search for lower electronic states. rev-vdW-DF2's also tested for a magnet, and the other methods have spin only where it found one. In a bond or a structure the slab's atoms are marked (s) and the layer's (l), and z is from the slab's highest atom under the layer alone. Atoms count as bonded within 1.22 times the sum of their covalent radii plus 0.1 Å, and hollows of different stacking aren't told apart. Wavenumbers are with the slab held still, so by the reduced mass the stretch of a bond to one of its atoms is too low, by up to about half where that atom is much the lighter. The layer is held still too, so the stretch of a heavy atom's bond to one of its light atoms can be several times too low. The layer's copies are spectators, and whatever the equation names is added to them. Every structure has that same count, which stay whole on the slab but are arranged anew, and its energy is taken against the layer alone, as its own search arranged it, which needn't be the lowest way. What is added can squeeze the spectators into the rest of a small cell, which can cost more than on a wide face at this coverage. Only a metal atom that is added, bare or in a complex, may bond to spectators, and not if one of its ligands is their like. Any other bond to one counts as another species, and so as another step. Whether such a layer would form, or last at a process's temperature, isn't tested here.", "the_layer_alone_in_rev-vdW-DF2": {"copies_by_their_bonds": {"N to 1 Al (×2)": 4}}, "known_errors": ["Against 9 binding energies of H, O and small molecules on Ru, Rh and Ir, derived from measurements, the mean absolute error was 0.33 eV (29% of the mean size) in rev-vdW-DF2, 0.49 (43%) in r²SCAN+rVV10, 0.33 (29%) in optB88-vdW and 0.29 (25%) in RPBE. In rev-vdW-DF2, all of them were too strong. RPBE's error is mostly that of NH₃ and two alkanes, which it binds too weakly or not at all. In rev-vdW-DF2, 7 differences between them of over 0.2 eV (0.61 on average) were 25% off, and 100% had the right sign. So rev-vdW-DF2 missed our pass mark (0.2 eV and 25%, with differences under 50% off and 85% right in sign). Trends between faces are barely tested. No measured case had a halogen, a precursor or a large ligand, or was on Mo or a compound.", "In all 26 whole reactions that were checked against tabulated enthalpies (of metal halides, carbonyls and RuO₄), all four methods put the way from the gaseous precursor to the film too far uphill, by a mean 1.6 to 1.9 eV a molecule (47% to 57% of the mean size). Their spread doesn't show this error, and how it's shared among the steps is unknown.", "That check is of clean faces. Among spectators only two values were checked, water's binding among O on Ru and CO's barrier to burning among O on Rh (with 0.44 of a layer, against the measured 0.5), and the mean absolute error was 0.18 eV (20% of the mean size) in rev-vdW-DF2, 0.33 (37%) in r²SCAN+rVV10, 0.18 (21%) in optB88-vdW and 0.27 (30%) in RPBE. These are too few for a pass.", "A lower arrangement may exist. A fragment that is no step's reactant has seldom had such a start.", "Of 161 random states and tops on covered faces, a search twice as long from another seed found one lower by over 0.1 eV for 29 (18%), by 1.12 eV at most, and only a higher one for 25. It found one for 1 of the 2 that had none.", "In 14 random cases with no spin in the narrower cells, VASP's r²SCAN+rVV10 gave the saddles' heights over their two ends within 0.008 eV of this program's on average (1.0% of their mean size), and 0.04 eV at worst."], "search": "The learned potential PET-MAD relaxed 56 starts, and then 32 changes to the lowest. The starts brought the free molecule down onto the layer or into a hole in it, or took its poses from the clean face, so a lower form may lie behind a barrier. One more lay on top of the layer, with its bonds held until DFT took over. Another learned potential relaxed the lowest again. DFT relaxed 5 of the proposed structures.", "reaction": "AlH3(N(CH3)3)(g) → AlH3(N(CH3)3)*", "its_energy_eV": {"covered": {"rev-vdW-DF2": -1.15, "r²SCAN+rVV10": -1.28, "optB88-vdW": -1.25, "RPBE": 0.72, "range": "2.00 eV, 182% of their mean size (0.13 eV without RPBE)", "signs": "differ, but only by RPBE's"}, "clean": {"rev-vdW-DF2": -1.75, "r²SCAN+rVV10": -2.0, "optB88-vdW": -1.72, "RPBE": -1.04}}, "rise_from_the_clean_face_eV": {"rev-vdW-DF2": 0.6, "r²SCAN+rVV10": 0.72, "optB88-vdW": 0.47, "RPBE": 1.76, "range": "1.29 eV, 145% of their mean size (0.25 eV without RPBE)", "signs": "agree"}, "entrance": "PET-MAD pressed the molecule through the layer onto the slab and lifted it off in several ways, and DFT relaxed only the highest point of the lowest one or two, with the height of its centre held and springs that keep its bonds from stretching far, which can raise it. A point whose layer then moved by over 0.8 Å is passed over, so the easiest way in may be lower. It lay 3.1 Å from the slab, and at -0.12 eV against the free molecule in rev-vdW-DF2. So no clear barrier over the gas was seen, but the potential may hide one further in. The layer moved by up to 0.8 Å in that relaxation, so a point further in may lie higher.", "in_rev-vdW-DF2": {"bonded": "Al to 4 Al and 1 Cu; H to 1 Al (×3)", "bonded_on_the_clean_face": "Al to 4 Al and 1 Cu; H to 1 Al (×3)", "bonds_to_the_slab_Å": {"Al1–Cu(s)": [2.52], "Al1–Al(s)": [2.69, 2.83, 2.84, 2.87], "H15–Al(s)": [1.76], "H16–Al(s)": [1.78], "H17–Al(s)": [1.85]}, "own_bonds_Å": {"Al1–N6": 2.18, "C2–N6": 1.48, "N6–C7": 1.48, "N6–C11": 1.48, "Al1–H15": 1.78, "Al1–H16": 1.79, "Al1–H17": 1.76}, "bader_charge_e": -0.72, "bader_charges_e": {"Al1": 1.82, "C2": 0.3, "N6": -1.09, "C7": 0.28, "C11": 0.29}, "work_function_eV": {"the_layer_alone": 2.29, "with_it": 2.11}, "wavenumbers_cm-1": "62 64 79 116 165 170 232 245 265 285 292 297 415 420 457 525 606 695 798 987 994 998 1033 1074 1076 1099 1112 1179 1199 1229 1232 1252 1325 1381 1385 1414 1422 1426 1429 1440 1447 1455 2899 2902 2908 2996 2998 3005 3032 3033 3045", "to_the_nearest_spectators_Å": ["H16–H(l) 1.94", "H3–H(l) 2.47", "H3–H(l) 2.48"], "structure_Å": "Al1 0.00 0.00 1.22; C2 1.21 0.54 3.95; H3 2.16 0.48 3.41; H4 0.82 1.56 3.85; H5 1.37 0.30 5.02; N6 0.25 -0.41 3.35; C7 0.76 -1.79 3.51; H8 0.87 -2.03 4.58; H9 0.06 -2.49 3.04; H10 1.73 -1.89 3.00; C11 -1.07 -0.29 4.00; H12 -0.99 -0.53 5.08; H13 -1.77 -0.99 3.52; H14 -1.45 0.73 3.87; H15 -0.98 -1.48 1.29; H16 0.89 1.55 1.40; H17 -1.46 0.96 1.44; Cu(s) -0.03 0.16 -1.29; Al(s) -1.76 1.76 -0.20; Al(s) 1.63 1.83 -0.20; Al(s) -1.76 -1.65 -0.28; Al(s) 1.95 -1.22 -0.18; H(l) -0.04 3.06 2.19; H(l) 3.21 2.72 3.37; H(l) 4.63 0.42 3.16"}, "notes": ["Some of the clean face's values are from a cell of another width."], "run_times": ["a search for a fragment's layers with the learned potential PET-MAD (230 atoms): 6,052 s on 16 vCPUs (AMD EPYC).", "anneals by molecular dynamics, and relaxations with a learned potential, and not DFT (170 atoms): 183 s on one shared H100.", "relaxations with a learned potential, and not DFT, 2 runs (170 to 187 atoms): 2 to 3 s each on one shared H100.", "rev-vdW-DF2 relaxation of a slab in our DFT code, 10 runs (170 to 187 atoms): 210 to 1,437 s each on 16 vCPUs (AMD EPYC, Intel Xeon).", "rev-vdW-DF2 single point on a slab in our DFT code, with a search for lower electronic states, 6 runs (170 to 187 atoms): 46 to 487 s each on 16 vCPUs (AMD EPYC, Intel Xeon).", "a search for a fragment's poses with the learned potential PET-MAD (127 atoms): 2,120 s on 16 vCPUs (Intel Xeon).", "a search for a fragment's poses among spectators with the learned potential PET-MAD (187 atoms): 3,485 s on 16 vCPUs (Intel Xeon).", "r²SCAN+rVV10 single point on a slab in our DFT code, with a search for lower electronic states, 4 runs (170 to 187 atoms): 362 to 672 s each on 16 vCPUs (AMD EPYC, Intel Xeon).", "optB88-vdW single point on a slab in our DFT code, with a search for lower electronic states, 4 runs (170 to 187 atoms): 98 to 340 s each on 16 vCPUs (AMD EPYC, Intel Xeon).", "RPBE single point on a slab in our DFT code, with a search for lower electronic states, 4 runs (170 to 187 atoms): 63 to 191 s each on 16 vCPUs (AMD EPYC, Intel Xeon).", "rev-vdW-DF2 force constants of an adsorbate by finite differences in our DFT code, 3 runs (187 atoms): 1,022 to 1,790 s each on 16 vCPUs (AMD EPYC, Intel Xeon).", "rev-vdW-DF2 relaxation with a molecule's height held in our DFT code, with the learned potential PET-MAD choosing the steps, 2 runs (187 atoms): 170 to 343 s each on 16 vCPUs (AMD EPYC, Intel Xeon)."]}